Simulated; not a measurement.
{"material": "P6/mmm NbAu₂(10-10) on Fd-3m ZrMo₂(111)", "family": "joints between two conductors", "design": {"substrate": "ZrMo2", "film": "NbAu2", "fit": 1}, "method": "One abrupt interface between two stoichiometric slabs in vacuum, at 0 K, with the film strained to the substrate. Indices are on the axes of each space group's standard setting. Each crystal was relaxed beforehand in r²SCAN+rVV10 in VASP. The learned potential PET-MAD ranked its faces and endings, and with D3 chose the arrangement, and but for magnetic metals and some other magnets set the film's thinning and inner displacements and each slab's far face, which DFT holds as they are. r²SCAN+rVV10 in our DFT code (PAW, 480 eV, dipole correction) relaxed up to 6 Å on each side of the interface, and the same atoms of each slab alone, for up to three pairs of endings. The values are those of the pair with the highest work of separation less the cost of its two cuts, which is the potential's less what the bare slabs gain in DFT.", "check_against_measurements": {"summary": "The works were compared with published values for 30 pairs. The 6 pairs of solid elements, whose values rest on estimated surface energies, were 0.27 J/m² off (root mean square), but the 24 of a metal on a carbide, nitride or boride, mostly measured as liquid drops and then raised by 28% (the median by which the solid metals' calculated surface energies exceed their liquids' measured surface tensions), were 1.3 J/m² too high on average, and their differences hardly beat predicting none (1.15 against 1.26 J/m²). The work functions of 41 faces, nearly all of elements, were 0.31 eV off, and 0.11 eV too low on average. Works between other compounds, and the distance, are unchecked. About a fifth of the library was added after this comparison: most of its magnets, ordered alloys and semimetals, every crystal of over 24 atoms, and those with Pr, Nd or a noble gas.", "properties": {"work of separation": {"bar": "missed, with an error in a change of 1.18 J/m², against a bar of 0.45 and 1.44 for predicting no change", "least_change_taken_as_resolved": "1.45 J/m²"}, "contact potential": {"bar": "missed, with an error in a change of 0.41 eV, against a bar of 0.30 and 0.82 for predicting no change", "least_change_taken_as_resolved": "0.45 eV"}}}, "warnings": ["Nothing tests how far the two crystals would react in time, or whether this interface could be grown. Other faces, endings or oxygen contents can give very different values."], "substrate": {"formula": "ZrMo2", "space_group": "Fd-3m", "lattice_lengths_A": [7.587, 7.587, 7.587], "face": "(111)", "cells_in_the_ending": 1, "outer_planes_before_relaxing": "Mo₃, Zr at 1.6 Å, Mo at 2.2 Å, Zr at 2.7 Å", "on_the_relaxed_bare_face": "each element's outermost atom lies at a depth of 0.0 Å for Mo and 1.5 Å for Zr", "bare_work_function_eV": 4.73}, "film": {"formula": "NbAu2", "space_group": "P6/mmm", "lattice_lengths_A": [4.65, 4.65, 2.733], "face": "(10-10)", "cells_in_the_ending": 1, "outer_planes_before_relaxing": "Nb, Au at 1.3 Å, Au at 2.7 Å", "on_the_relaxed_bare_face": "each element's outermost atom lies at a depth of 0.0 Å for Nb and 0.9 Å for Au", "note": "The lattice lengths are the unstrained crystal's, and the bare levels the strained film's.", "bare_work_function_eV": 4.16}, "fit": "2 cells of NbAu₂(10-10) on 1 of ZrMo₂(111), with [1-21-3] along [10-1], in 24.9 Å² and 36 atoms; the film is strained by −0.1% and −1.9% in the plane and +0.9% along its normal", "values": {"work_of_separation_J_per_m2": 5.52, "shortest_distance_across_A": 2.34, "contact_potential_eV": -0.57}, "standard_errors": {}, "definitions": {"work_of_separation_J_per_m2": "The energy to part the interface into two relaxed slabs, with the film still strained.", "shortest_distance_across_A": "The shortest distance between an atom of the substrate and one of the film.", "contact_potential_eV": "The film's work function less the substrate's, on the bare faces that join."}, "search": ["the learned potential PET-MAD, with D3's dispersion, relaxed 72 placings of 9 pairs of endings, and has a work of separation of 5.81 J/m² for this one", "ZrMo₂ ends, before relaxing and in one cell of its face, in Mo₃, Zr at 1.6 Å, Mo at 2.2 Å, Zr at 2.7 Å", "NbAu₂ ends, before relaxing and in one cell of its face, in Nb, Au at 1.3 Å, Au at 2.7 Å"], "other_endings": ["in the same DFT with ZrMo₂ ending in Zr, Mo at 0.5 Å, Zr at 1.1 Å, Mo₃ at 2.7 Å, which ranks 0.46 J/m² behind: contact potential +0.69 eV and work of separation 5.10 J/m², with a bare work function of 3.46 eV for ZrMo₂ and Au–Mo nearest across (its joined cell's furthest atom, of Au, moved 1.51 Å; less sure, for a rearranged joined cell)", "in the same DFT with ZrMo₂ ending in Zr, Mo₃ at 1.6 Å, which ranks 0.49 J/m² behind: contact potential +1.19 eV and work of separation 5.15 J/m², with a bare work function of 2.97 eV for ZrMo₂ and Nb–Mo nearest across (its joined cell's furthest atom, of Nb, moved 1.25 Å; less sure, for a rearranged joined cell)"], "bonding": "shortest distance across 2.34 Å (Nb–Mo, the film's atom first); contacts within 1.17 times their covalent radii and 0.7 Å of both atoms' shortest: Nb–Mo 20.1 per nm² at 2.34–3.09 Å, Au–Mo 8.0 per nm² at 2.93 Å, Nb–Zr 4.0 per nm² at 3.27 Å", "structure": {"cell_A": [[5.365, 0.0, 0.0], [-2.682, 4.646, 0.0], [0.0, 0.0, 38.4]], "symbols": "Zr Mo Zr Mo Mo Mo Zr Mo Zr Mo Mo Mo Zr Mo Zr Mo Mo Mo Au Au Nb Au Au Nb Au Au Nb Au Au Nb Au Au Nb Au Au Nb", "substrate_atoms": 18, "positions_from_the_learned_potential_A": [[2.69, 1.56, 7.32], [-2.68, 4.65, 7.8], [0.01, 3.1, 8.26], [4.03, 0.78, 9.87], [1.35, 0.78, 9.86], [2.69, 3.09, 9.86], [0.0, 3.1, 11.5], [2.68, 1.55, 12.02], [0.0, -0.0, 12.58], [1.35, 2.32, 14.22], [-1.34, 2.31, 14.2], [0.01, 4.64, 14.2], [-2.68, 4.64, 15.81], [0.06, 3.06, 16.36], [2.7, 1.53, 16.92], [-1.41, 3.91, 18.26], [1.33, 3.9, 18.67], [-0.04, 1.54, 18.67], [3.33, 2.73, 31.08], [-0.04, 1.55, 29.7], [-1.38, 3.88, 28.41], [-0.03, 1.56, 27.01], [1.98, 0.39, 25.71], [0.63, 2.72, 24.3], [3.31, 2.71, 23.04], [-0.04, 1.56, 21.55], [-1.37, 3.88, 20.62], [1.98, 0.41, 31.08], [1.31, 3.88, 29.7], [2.65, 1.55, 28.41], [1.31, 3.88, 27.01], [3.32, 2.72, 25.71], [4.66, 0.38, 24.3], [1.98, 0.4, 23.05], [1.31, 3.88, 21.55], [2.63, 1.57, 20.14]], "relaxed_positions_A": [[2.69, 1.56, 7.32], [-2.68, 4.65, 7.8], [0.01, 3.1, 8.26], [4.03, 0.78, 9.87], [1.35, 0.78, 9.86], [2.69, 3.09, 9.86], [0.0, 3.1, 11.5], [2.68, 1.55, 12.02], [0.0, 0.0, 12.58], [1.35, 2.32, 14.22], [-1.34, 2.32, 14.21], [0.0, 4.65, 14.21], [-2.69, 4.65, 15.85], [0.05, 3.07, 16.38], [2.67, 1.55, 16.95], [-1.41, 3.91, 18.34], [1.31, 3.91, 18.69], [-0.06, 1.55, 18.69], [3.31, 2.74, 31.18], [-0.05, 1.56, 29.8], [-1.39, 3.89, 28.51], [-0.04, 1.57, 27.11], [1.96, 0.4, 25.81], [0.63, 2.73, 24.41], [3.3, 2.71, 23.13], [-0.05, 1.57, 21.62], [-1.39, 3.89, 20.68], [1.97, 0.42, 31.18], [1.29, 3.89, 29.8], [2.63, 1.56, 28.51], [1.3, 3.89, 27.11], [3.31, 2.73, 25.81], [4.64, 0.4, 24.41], [1.97, 0.42, 23.13], [1.29, 3.89, 21.62], [2.63, 1.57, 20.22]], "largest_force_eV_per_A": 0.013}, "run_times": ["structure search with the learned potential PET-MAD and D3 (36 atoms): 111 s on 16 vCPUs (AMD EPYC).", "r²SCAN+rVV10 relaxation of a slab in our DFT code, 7 runs (18 to 36 atoms): 56 to 230 s each on 16 vCPUs (Intel Xeon).", "r²SCAN+rVV10 single point of a slab in our DFT code, 7 runs (18 to 36 atoms): 34 to 400 s each on 16 vCPUs (Intel Xeon)."]}